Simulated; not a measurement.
{"fragment": "SiH3N(C(CH3)(NCH3))(CH3)", "formula": "SiC4H12N2", "face": "NiSi(111)", "about": "Part of a network of reactions for the thermal atomic layer deposition of NiSi on itself. The slab was cut from the crystal at rev-vdW-DF2's lattice (a = 5.156, b = 3.364, c = 5.600 Å), and is 8.2 Å thick, with its lowest 57% of atoms held and Ni and Si outermost. In rev-vdW-DF2 it had the lowest surface energy, by only 1 to 3%, of 39 endings of 9 low-index faces that aren't polar, each in its smallest cell, at chemical potentials midway between those of the film's equilibria with its two neighbouring solids. In rev-vdW-DF2's tests of this slab with Cl, CO and an adatom, a finer k-mesh than the energies' moved an energy of adsorption by up to 0.01 eV (0.8%), a wider cell (where the site was the same) by 0.009 eV (0.7%), and more held layers by 0.03 eV (2.3%), where the percentages are of those energies' mean size.", "method": "Plane-wave PAW DFT. rev-vdW-DF2 made the structures and vibrations, from starts that learned potentials proposed, and r²SCAN+rVV10, optB88-vdW and RPBE are single points on those structures. optB88-vdW is close kin to rev-vdW-DF2, so their agreement shows little, and RPBE has no dispersion, so it binds large fragments too weakly. A star marks what is adsorbed. Each fragment is alone in its cell on a clean face, where a film that grows is crowded and rough. Energies are electronic, with no zero-point energy unless they say so. The slab is Ni42Si48, with its lowest 51 atoms held, in a cell of 1.16 nm² by 25 Å, with a dipole correction. Its k-mesh is 2×2 shifted for structures and 3×3 shifted for energies, which are extrapolated from a Gaussian smearing of 0.2 eV. Each energy had a search for lower electronic states. rev-vdW-DF2's also tested for a magnet, and the other methods have spin only where it found one. Free molecules and solids were relaxed in rev-vdW-DF2 too, in cells and meshes of their own, and each method has one cutoff for them and the slab. Atoms count as bonded within 1.22 times the sum of their covalent radii plus 0.1 Å, and hollows of different stacking aren't told apart. Wavenumbers are with the slab held still, so by the reduced mass the stretch of a bond to one of its atoms is too low, by up to about half where that atom is much the lighter.", "search": "The learned potential PET-MAD relaxed 112 starts, which were made by bringing the free molecule down onto the face, and as that could put its centre on the slab, 72 more that were docked. It then tried 96 changes to the lowest. Another learned potential relaxed 144 more starts. DFT relaxed 4 of the proposed structures.", "known_errors": ["Against 9 binding energies of H, O and small molecules on Ru, Rh and Ir, derived from measurements, the mean absolute error was 0.33 eV (29% of the mean size) in rev-vdW-DF2, 0.49 (43%) in r²SCAN+rVV10, 0.33 (29%) in optB88-vdW and 0.29 (25%) in RPBE. In rev-vdW-DF2, all of them were too strong. RPBE's error is mostly that of NH₃ and two alkanes, which it binds too weakly or not at all. In rev-vdW-DF2, 7 differences between them of over 0.2 eV (0.61 on average) were 25% off, and 100% had the right sign. So rev-vdW-DF2 missed our pass mark (0.2 eV and 25%, with differences under 50% off and 85% right in sign). Trends between faces are barely tested. No measured case had a halogen, a precursor or a large ligand, or was on Mo or a compound.", "A random 75 early fragments were searched again, about three times as hard and from another seed. In rev-vdW-DF2 that found a state over 0.1 eV lower (3% of a mean formation energy) in 6 of them, by at most 0.8 eV. The larger ones among them had had about 50 to 65 starts on PET-MAD, where later ones have 112."], "first_starts_that_became_something_else_on_PET-MAD": {"[CH3][N]1[SiH3]2[N]([CH3])[C]12[CH3]*": 30, "SiH2N(C(CH3)(NCH3))(CH3)* + H*": 14, "cyclo[C(CH3)N(CH3)SiH3N(CH3)]*": 7, "[CH3][N]1[SiH]2[N]([CH3])[C]12[CH3]* + 2 H*": 2, "others": 1}, "adsorption_energy_eV": {"reaction": "SiH3N(C(CH3)(NCH3))(CH3)(g) → SiH3N(C(CH3)(NCH3))(CH3)*", "rev-vdW-DF2": -2.37, "r²SCAN+rVV10": -2.73, "optB88-vdW": -2.29, "RPBE": -0.43, "range": "2.30 eV, 118% of their mean size (0.44 eV without RPBE)", "signs": "agree"}, "formation_energy_eV": {"reaction": "4 CH4(g) + 2 NH3(g) + SiH4(g) → SiH3N(C(CH3)(NCH3))(CH3)* + 7 H2(g)", "rev-vdW-DF2": 1.9, "r²SCAN+rVV10": 2.14, "optB88-vdW": 1.88, "RPBE": 4.84, "range": "2.96 eV, 110% of their mean size (0.26 eV without RPBE)", "signs": "agree"}, "desorption": {"about": "Whole, by detailed balance with an ideal gas, assuming that every collision sticks with no barrier, on 15 sites a nm². It may react sooner. The adsorbate's atoms vibrate harmonically on a rigid slab, with imaginary modes and those under 50 cm⁻¹ raised to that, which understates the entropy of what is loosely bound.", "°C": [200, 300, 400], "rev-vdW-DF2_zero_point_change_on_adsorbing_eV": 0.04, "free_energy_of_adsorption_at_10_Pa_eV": {"rev-vdW-DF2": [-0.68, -0.33, 0.02], "r²SCAN+rVV10": [-1.04, -0.69, -0.34], "optB88-vdW": [-0.6, -0.25, 0.1]}, "log10_rate_constant_per_s": {"rev-vdW-DF2": [-3.3, 1.0, 4.0], "r²SCAN+rVV10": [-7.2, -2.2, 1.3], "optB88-vdW": [-2.5, 1.6, 4.5], "range": [4.7, 3.8, 3.2]}, "unbound_at_this_structure_or_too_weakly_bound_for_a_rate_in": ["RPBE"]}, "in_rev-vdW-DF2": {"bonded": "N to 1 Si (×2); C to 1 Si; Si to 1 Ni and 1 Si; H to 1 Ni", "bonds_to_the_slab_Å": {"N5–Si(s)": [1.8], "C6–Si(s)": [2.0], "N11–Si(s)": [1.98], "Si16–Ni(s)": [2.43], "Si16–Si(s)": [2.81], "H17–Ni(s)": [1.61]}, "own_bonds_Å": {"C1–N5": 1.47, "N5–C6": 1.48, "C6–C7": 1.52, "C6–N11": 1.56, "N11–C12": 1.48, "N11–Si16": 1.86, "Si16–H17": 1.63, "Si16–H18": 1.5, "Si16–H19": 1.5}, "bader_charge_e": -1.39, "bader_charges_e": {"C1": 0.32, "N5": -1.39, "C6": -0.0, "C7": 0.02, "N11": -1.5, "C12": 0.28, "Si16": 2.53}, "work_function_eV": {"clean": 4.92, "with_it": 3.88}, "d_band_centre_of_the_bonded_atoms_when_clean_eV": -2.02, "largest_move_of_a_slab_atom_Å": 0.34, "wavenumbers_cm-1": "99 110 125 143 170 203 213 247 261 276 290 334 340 356 371 447 479 526 587 603 645 697 728 808 822 959 999 1032 1046 1079 1086 1105 1120 1144 1187 1323 1353 1387 1401 1416 1419 1433 1436 1448 1452 1458 2107 2131 2896 2928 2934 2971 3001 3004 3012 3014 3025", "poses_and_their_eV_above_it_on_the_structures_mesh": [["N to 1 Si (×2); C to 1 Si; Si to 1 Ni and 1 Si; H to 1 Ni", 0.0], ["N to 1 Si", 0.74]], "structure_Å": "C1 0.00 0.00 2.58; H2 -0.14 -0.39 3.60; H3 -0.63 0.90 2.45; H4 1.05 0.31 2.48; N5 -0.27 -1.03 1.57; C6 -1.58 -1.70 1.54; C7 -2.48 -1.30 2.70; H8 -3.46 -1.79 2.60; H9 -2.67 -0.22 2.64; H10 -2.05 -1.54 3.68; N11 -1.24 -3.22 1.57; C12 -2.17 -4.10 2.32; H13 -1.87 -5.15 2.15; H14 -2.12 -3.88 3.40; H15 -3.19 -3.96 1.96; Si16 0.53 -3.33 2.13; H17 1.93 -2.92 1.38; H18 0.63 -4.77 2.49; H19 0.69 -2.58 3.42; Si(s) 0.55 -0.82 -0.02; Si(s) -2.52 -1.45 -0.21; Si(s) -0.83 -3.79 -0.28; Ni(s) 1.40 -3.11 -0.12"}, "doubts": ["Some of these results are doubtful; see the notes after them."], "notes_on_the_results": {"doubts": ["In DFT 2 of its 4 starts didn't stay whole, and the lowest of those became SiH2N(C(CH3)(NCH3))(CH3)* + H*, so this minimum may be a high and short-lived one, whose energy is no guide to how strongly the face binds it."]}, "run_times": ["a search for a fragment's poses with the learned potential PET-MAD (109 atoms): 1,574 s on 16 vCPUs (AMD EPYC).", "relaxations with a learned potential, and not DFT (109 atoms): 45 s on one shared H100.", "rev-vdW-DF2 relaxation of a slab, 5 runs (90 to 109 atoms): 40 to 816 s each on 16 vCPUs (AMD EPYC, Intel Xeon).", "rev-vdW-DF2 single point on a slab, with a search for lower electronic states, 3 runs (90 to 109 atoms): 27 to 283 s each on 16 vCPUs (AMD EPYC).", "r²SCAN+rVV10 single point on a slab, with a search for lower electronic states, 2 runs (90 to 109 atoms): 126 to 172 s each on 16 vCPUs (AMD EPYC).", "optB88-vdW single point on a slab, with a search for lower electronic states, 2 runs (90 to 109 atoms): 44 to 67 s each on 16 vCPUs (AMD EPYC).", "RPBE single point on a slab, with a search for lower electronic states, 2 runs (90 to 109 atoms): 29 to 62 s each on 16 vCPUs (AMD EPYC).", "rev-vdW-DF2 force constants of an adsorbate by finite differences in the DFT code, 4 runs (109 atoms): 402 to 544 s each on 16 vCPUs (AMD EPYC)."]}